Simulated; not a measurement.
{"formula": "C8H20N6O4S2", "space_group": "P-1", "property": "band gap", "method": {"name": "HSE06, without phonons or spin–orbit coupling, but for the values that name the coupling", "program": "dft", "known_error": "In our tests on crystals of molecules or rare-gas atoms, HSE06's gap was 2 to 4.6 eV narrower than our G₀W₀'s and 3.8 narrower than one measured band gap, though 0.3 above one edge of absorption."}, "notes": ["Coordinates of k are in the reciprocal axes of the conventional cell."], "values": {"band_gap_eV": 4.24, "gap_type": "indirect", "valence_top_at": "zone-boundary point k = (0, 0.5, 0.5)", "conduction_bottom_at": "zone-boundary point k = (0.5, 0.5, 0.5)", "least_direct_gap_eV": 4.31, "least_direct_gap_at": "zone-boundary point k = (0.5, 0.5, 0.5)", "band_gap_with_spin_orbit_eV": 4.24}, "structure": {"cell": {"a": 6.21, "b": 6.51, "c": 9.199, "alpha": 80.92, "beta": 80.06, "gamma": 75.84}, "sites": [["C", "2i", 0.105, 0.4054, 0.4903], ["C", "2i", 0.2337, 0.0227, 0.1167], ["C", "2i", 0.3195, 0.8996, 0.7161], ["C", "2i", 0.379, 0.6918, 0.8149], ["H", "2i", 0.0546, 0.6381, 0.8596], ["H", "2i", 0.1583, 0.9983, 0.7571], ["H", "2i", 0.177, 0.7887, 0.5623], ["H", "2i", 0.22, 0.5033, 0.7227], ["H", "2i", 0.2491, 0.4194, 0.9014], ["H", "2i", 0.2633, 1.0084, 0.4956], ["H", "2i", 0.3823, 0.7258, 0.9266], ["H", "2i", 0.4477, 0.9892, 0.7128], ["H", "2i", 0.4556, 0.7701, 0.5143], ["H", "2i", 0.4557, 0.3994, 0.2254], ["O", "2i", 0.0926, 0.2614, 0.418], ["O", "2i", 0.2733, 0.41, 0.5475], ["N", "2i", 0.2113, 0.1921, 0.0458], ["N", "2i", 0.2158, 0.5548, 0.8248], ["N", "2i", 0.3074, 0.864, 0.5618], ["S", "2i", 0.2586, 0.7918, 0.2177]], "relaxed_in": "r²SCAN+rVV10", "starting_structure": "a measured one from the Crystallography Open Database"}, "ground_state": {"method": "r²SCAN+rVV10", "program": "dft", "energy_above_hull_meV_per_atom": 114, "band_gap_eV": 3.32, "magnetic_order": "none"}, "notes_on_the_results": {"notes": ["Spin–orbit coupling doesn't change the gap in r²SCAN on this structure, and so is taken not to change HSE06's.", "The remaining notes are on the crystal's structure and ground state.", "Its volume ends 6% smaller than in the measured structure from which it began. The calculation leaves out thermal and zero-point expansion."]}, "run_times": {"this_property": ["HSE06 single point with band energies (40 atoms, 18 k-points, bands at 6 k-points): 14 s on 16 vCPUs (AMD EPYC).", "r²SCAN single point, 2 runs (40 atoms): 5 s (32 k-points) and 9 s (108 k-points) on 16 vCPUs (AMD EPYC).", "r²SCAN single point with band energies, 3 runs (40 atoms, 32 k-points): from 7 s (bands at 15 k-points) to 16 s (bands at 131 k-points) on 16 vCPUs (AMD EPYC), summing to 32 s.", "r²SCAN+SOC single point with band energies (40 atoms, 32 k-points, with a search for the band edges over many further k-points): 13 s on 16 vCPUs (AMD EPYC).", "Together these used 19 vCPU-minutes.", "Of these, the runs added for a study of the band edges with spin–orbit coupling (methods run: r²SCAN, r²SCAN+SOC) used 16 vCPU-minutes.", "A calculation may also rest on runs that weren't added for it."]}}